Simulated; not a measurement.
{"formula": "NaV3(PO4)3", "space_group": "Ima2", "property": "surface energy and work function", "of": {"face": "(1 1 0)", "terminations": ["Na, with 2 O at 0.43 Å, V at 0.86 Å, O at 1.45 Å and 2 P at 1.89 Å beneath it as cut", "Na, with 2 O at 0.43 Å, O at 1.45 Å and 2 P at 1.88 Å beneath it as cut"]}, "method": {"name": "r²SCAN on a slab", "program": "dft", "known_error": "In our r²SCAN tests on four faces of Fe and Ni, work functions were 0.25 to 1.0 eV too low, and Fe's mean surface energy matched measurement; other magnets' are untested."}, "notes": ["The slab was started in the crystal's magnetic order, and no other was tried at the face.", "The surface stress is rough: in our test on one face of a metal, it went from 0.8 to 1.9 N/m with the mesh and the thickness.", "The moments are sizes, for each element's outermost atoms, however deep those lie. Each is within a sphere whose radius is about 0.4 of its atom's shortest bond, so a change in that bond at the face changes the value by that alone.", "The cut isn't flat, but goes round some atoms.", "The cut breaks 10.3 Na–O (2.56 to 2.91 Å) and 9.0 V–O (2.00 to 2.08 Å) bonds per nm², for the two new faces together.", "The slab's two sides differ, so its energy and stress are their means, and any pair of numbers is in the order of the terminations.", "The slab's atoms weren't shaken in DFT, so any distortion that orders the orbitals at the face may have been missed. In our tests with a U on six faces whose ions have a choice of orbitals, shaking lowered two surface energies, by 12 and 23%.", "The slab is bare and stoichiometric. A learned potential (PET-OMat) chose its cut and starting positions, from which r²SCAN relaxed it, with its middle held. A reconstruction may have been missed, and no other thickness was tried.", "The remaining notes are on the crystal's structure and ground state.", "r²SCAN can choose the wrong magnetic order, or give one to a crystal that really has none."], "caution": "Some of these results are doubtful; see the notes after them.", "structure": {"cell": {"a": 13.195, "b": 6.419, "c": 10.557}, "sites": [["Na", "4b", 0.25, 0.1012, 0], ["V", "4a", 0, 0, 0.4852], ["V", "8c", 0.1339, 0.7454, 0.7327], ["P", "4b", 0.25, 0.5798, 0.9833], ["P", "8c", 0.0723, 0.2473, 0.7356], ["O", "4b", 0.25, 0.7222, 0.862], ["O", "4b", 0.25, 0.7353, 0.0969], ["O", "8c", 0.0054, 0.7103, 0.8455], ["O", "8c", 0.0089, 0.7073, 0.1267], ["O", "8c", 0.1352, 0.0643, 0.1989], ["O", "8c", 0.1357, 0.0582, 0.7653], ["O", "8c", 0.1551, 0.0534, 0.4846]], "relaxed_in": "r²SCAN", "starting_structure": "a measured one from the Crystallography Open Database", "slab": {"atoms": 76, "thickness_A": 11.5, "surface_cell": {"a": 9.04, "b": 9.04, "gamma": 108.5}}}, "values": {"mean_surface_energy_J_per_m2": 1.01, "work_function_eV": [3.73, 5.51], "mean_tensile_surface_stress_averaged_over_directions_N_per_m": 0.1, "outer_atoms_move_out_from_slab_middle_A": [{"Na": -0.2}, {"Na": -0.21}], "moment_within_spheres_of_topmost_atoms_μB": [{"V": 1.98}, {"V": 1.48}], "their_moment_within_spheres_in_the_crystal_μB": [{"V": 1.73}, {"V": 1.79}]}, "ground_state": {"method": "r²SCAN", "program": "dft", "energy_above_hull_meV_per_atom": 0, "magnetic_order": "antiferromagnetic"}, "notes_on_the_results": {"notes": ["In r²SCAN+U (U = 1 eV on V) the crystal has a gap of 0.08 eV. Here it's relaxed and cut without the U, which our slabs keep only for closed shells, or for magnets with a clear gap. The slab's d or f electrons may still have settled in other orbitals than the crystal's, which isn't checked directly.", "The remaining notes are on the crystal's structure and ground state.", "The crystal's relaxation began in space group Imma with 38 atoms in the primitive cell, and didn't keep that symmetry.", "Against the structure on which the magnetic orders were first compared, the lowest one's relaxation shifts atoms by up to 0.16 Å.", "Without a U, the gap in r²SCAN of a compound with moments on an open d shell can be several times too narrow."]}, "run_times": {"this_property": ["The learned potential PET-OMat, first guess at the structure, which DFT may not use (38 atoms): 14 s on 4 vCPUs (AMD EPYC).", "The learned potential PET-OMat, screening and relaxations of candidate slabs, 4 runs: from 2.1 min (at most 96 atoms, 1 face) to 13 min (at most 197 atoms, 8 faces) on 16 vCPUs (AMD EPYC), summing to 25 min.", "r²SCAN relaxation in a fixed cell, 4 runs (76 atoms, spin-polarised, cell with vacuum): from 5.0 min to 15 min (both of those: 24 k-points, 9 steps) on 16 vCPUs, summing to 37 min.", "r²SCAN single point, 7 runs (spin-polarised): from 6.3 min (76 atoms, 54 k-points, cell with vacuum) to 15 min (38 atoms, 540 k-points) on 16 vCPUs (Intel Xeon), summing to 68 min.", "Together these used 35 vCPU-hours.", "These runs were for 4 cuts of its faces together."]}}